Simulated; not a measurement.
{"formula": "CsTl2SbO4", "space_group": "Pmn2_1", "property": "Mössbauer parameters", "of": {"nucleus": "121Sb"}, "method": {"name": "r²SCAN+rVV10", "program": "dft", "known_error": "In our tests its isomer shifts missed 16 measured ones by 0.5 mm/s on average, and its quadrupole couplings missed 83 measured ones of various elements, three of them Sb's, by 10% in the median."}, "notes": ["The parameters are for atoms at rest. Velocities are for the γ ray of 37.13 keV. The coupling is eQVzz, for the ground level's tabulated quadrupole moment Q of −543 mb (Stone, IAEA, INDC(NDS)-0833, 2021).", "The isomer shift is against InSb, from the density at the nucleus by a straight line that is fitted to the measured shifts of 16 sites. In our tests that line put InSb itself at +0.47 mm/s, and not at zero. How well it ranks similar crystals hasn't been tested.", "Spin–orbit coupling is left out, which can move the gradients at and beside Tl and Sb. In our tests it moved some heavy elements' by next to nothing, and Bi's in Bi₂Se₃ by over half.", "The remaining notes are on the crystal's structure and ground state.", "The gap in r²SCAN+rVV10 is typically 20 to 30% too narrow, by our tests."], "values": {"sites": {"Sb": {"isomer_shift_mm_per_s": 5.87, "quadrupole_coupling_mm_per_s": 3.5, "Vzz_1e21_V_per_m2": -7.99, "asymmetry": 0.67, "Vzz_axis": "towards a neighbouring O"}}}, "structure": {"cell": {"a": 8.196, "b": 8.063, "c": 5.696}, "sites": [["Cs", "2a", 0, 0.1002, 0], ["Tl", "4b", 0.2173, 0.332, 0.4906], ["Sb", "2a", 0, 0.7395, 0.4599], ["O", "2a", 0, 0.6981, 0.1301], ["O", "2a", 0, 0.9666, 0.5164], ["O", "4b", 0.1942, 0.6386, 0.572]], "relaxed_in": "r²SCAN+rVV10", "starting_structure": "a calculated one from the Alexandria database"}, "ground_state": {"method": "r²SCAN+rVV10", "program": "dft", "energy_above_hull_meV_per_atom": 116, "magnetic_order": "none"}, "notes_on_the_results": {"notes": ["By Löwdin's projections, Sb's valence shell holds 1.04 s and 1.86 p electrons, of which the p orbital along the axis of Vzz holds 0.61 electrons, and the two across it 0.62 each on average. These counts move charge from anions to cations, so they compare only between sites with like neighbours, and to about 0.03 electron. In our tests an imbalance of under 0.2 electron followed the gradient poorly. In a few test crystals an s electron was worth about −19 mm/s of shift, and a p electron +1."]}, "run_times": {"this_property": ["r²SCAN+rVV10 single point with electric field gradients (16 atoms, 120 k-points): 18 s on 16 vCPUs (Intel Xeon).", "r²SCAN+rVV10 single point (16 atoms, 120 k-points): 25 s on 16 vCPUs (Intel Xeon).", "Together these used 11 vCPU-minutes."]}}